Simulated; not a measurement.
{"formula": "Co3AlC", "space_group": "Pm-3m", "property": "electron–phonon coupling and superconductivity", "method": {"name": "An attempt at harmonic phonons and their coupling to the electrons by linear response in r²SCAN, without spin–orbit coupling, and then at the isotropic Eliashberg equations, with an assumed μ* of 0.13, the conventional value (arXiv:cond-mat/9604124), which we take at the phonons' root mean square energy", "program": "dft", "known_error": "In our tests on 39 superconductors it gave 0.3 to 5.5 times the measured transition temperature, and typically 1.3 times, on 20 its λ was typically 1.5 times the value inferred from experiment, and a few metals that hardly superconduct, or don't, got transitions of up to 12 K."}, "notes": ["The remaining notes are on the crystal's structure and ground state.", "r²SCAN puts the magnetic metals Cr, Fe and Co too low in energy beside many of their compounds, so one that has been made can seem unstable, most of all where that element is among its competing phases.", "r²SCAN can give a metal moments that are too large, or that the real one lacks, and can choose the wrong order."], "caution": "Some of these results are doubtful; see the notes after them.", "values": {"electron_phonon_coupling_lambda": null, "superconducting_temperature_K": null}, "structure": {"cell": {"a": 3.718}, "sites": [["Co", "3c", 0, 0.5, 0.5], ["Al", "1a", 0, 0, 0], ["C", "1b", 0.5, 0.5, 0.5]], "relaxed_in": "r²SCAN", "starting_structure": "a calculated one from the Materials Project"}, "ground_state": {"method": "r²SCAN", "program": "dft", "energy_above_hull_meV_per_atom": 112, "magnetic_order": "ferromagnetic"}, "notes_on_the_results": {"notes": ["No value is given. The ground state has moments, which a run in PBEsol didn't keep, and this calculation is of the crystal without them.", "It is a semimetal or a poor metal, with a plasma energy of 1.2 eV in r²SCAN, whose few carriers depend too much on the functional and the mesh. The run's numbers follow all the same. They may be far off.", "The DFT code relaxed the crystal again in r²SCAN, where its volume is 2.6% smaller. Linear response gave its harmonic phonons and their coupling to the electrons, on a mesh that stands for a supercell 13 Å wide. The electrons' smearing of 0.4 eV, with which the phonons were calculated, can hide a weak charge-density wave. For the sums over the Fermi surface, the phonons and their coupling were interpolated onto a much denser mesh.", "Coupling: λ = 0.08, with 0.34 states per eV per atom at r²SCAN's Fermi level. The phonons that couple have a logarithmic mean of 17.0 meV and a root mean square of 29.3 meV, so λ⟨ω²⟩ = 71 meV². That product goes inversely as the mass of the atoms that move, so it weighs light atoms most, and compares the strength of scattering only between crystals of like masses. The highest phonon is 98.4 meV.", "Phonons under 14.2 meV give half of λ. By wavevector, the 9% of the zone that couples most strongly gives half. The three lowest of the 15 branches give 55%. By the atoms that move, Co gives 0.07, Al gives 0.01 and C gives 0.01.", "Transition: the isotropic Eliashberg equations give none down to 0.1 K with an assumed repulsion of μ* = 0.13, or even 0.10.", "The coupling makes the electrons 1 + λ = 1.08 times as heavy, and with that their heat capacity over the temperature is γ = 4.36 mJ/(mol K²) per formula unit. The bands alone give a plasma energy of E = 1.2 eV and a Fermi speed of v = 0.13 × 10⁶ m/s, in the mean over directions. With no isotropic transition, no gap, penetration depth or coherence length is given.", "With an eighth of the points on the mesh for the Fermi surface, λ comes out 2% higher. The density of states on the mesh for the Fermi surface is 3% above the converged one, so λ is probably about as much too high. The figure that is given for the states at the Fermi level is the converged one, and not the mesh's. The phonons' own mesh wasn't refined."]}, "run_times": {"this_property": ["r²SCAN single point, 2 runs (5 atoms): 4 s (256 k-points) and 6 s (2,048 k-points) on 4 vCPUs (AMD EPYC).", "r²SCAN relaxation (5 atoms, 686 k-points, 6 steps): 8 s on 4 vCPUs (AMD EPYC).", "r²SCAN DFPT electron–phonon coupling with its ground state, Boltzmann resistivity and Eliashberg equations (5 atoms, 864 k-points, 32-point q-mesh, 16,384-point fine k- and q-mesh): 8.3 min on 16 vCPUs (AMD EPYC).", "Together these used 2.2 vCPU-hours."]}}